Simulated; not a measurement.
{"series": "A molecule breaks one of a surface atom's bonds (the etchant: HF; the proton's relay: a group of the surface; the surface: α-quartz SiO₂(10-10) with 7.6 vicinal silanols per nm²; the site: 1; the atom's end groups at first: F; the kind of bond: one to the solid; the earlier steps' gas: HF)", "what_changes": "the number of earlier steps on that atom", "about": "These values are gathered from the members' own records, and the series may have further members that aren't given here. A pair of members is compared in the methods that have both. The methods disagree on it if two put it in opposite orders, each by more than any stated margin, and it's otherwise too close to tell if one is within that margin. Signs are counted likewise. A percentage is null where the mean size is within the margin. Agreement between methods doesn't show that they're right.", "quantities": [{"quantity": "the barrier from the lowest earlier minimum on the surface to the saddle, in eV", "methods_and_checks": ["Plane-wave PAW DFT on slabs in VASP 6.6.1, with no zero-point terms. A learned potential proposed the structures, r²SCAN+rVV10 converged them, and any other method is a single point on those. Where 17 saddles from the same search were set against experiments, mostly for small molecules on silicon and metals, r²SCAN+rVV10's energy from the gas was off by 0.38 eV on average (70% of their mean size), and too low in 16. Against seven measured activation energies of eliminations from silanes, halodisilanes and germanes in the gas, r²SCAN+rVV10 with zero-point terms was off by 0.18 eV on average (8%), and missed our mark on the changes between like reactions (0.28 eV off, or about 100% of their mean size). On those molecules ωB97M-V (7%) and CCSD(T) (5%) met our marks. The highest step of one atom's removal didn't predict the measured activation energies of eight whole etches of Si and SiO₂, and missed our mark. Three of those, all by halogens or their atoms, had a stage for which no path to a stable product was found, and the other five were off by 0.8 eV on average (about 80%). These checks, and any counts of repeated searches, are from calculations in our DFT code, another code. The quickest 26 of 28 steps that were searched afresh in both codes had the same sort of outcome, though in one a search found only a part of the path. Their r²SCAN+rVV10 barriers and other energies differed by a mean 0.018 eV (under 2%), and by at most 0.05 eV but for two reaction energies (0.13 and 0.28 eV), whose searches probably found different products. The other 2 weren't compared. RPBE has no dispersion term, so can put a state that dispersion binds, as it does a large adsorbed molecule, far too high. The methods' agreement is therefore also counted without it. A value “on a cluster” is a hybrid's on the slab, corrected to the named method on a cluster that is cut from it, and so isn't independent of that hybrid's."], "agreement": {"margin": 0.03, "all methods but CCSD(T) on a cluster and RPBE and ωB97M-V on a cluster": {"on_each_pair's_order": {"agree": 1, "disagree": 0}}, "all methods": {"on_each_pair's_order": {"agree": 1, "disagree": 0}}, "HSE06-D3(BJ) against r²SCAN+rVV10": {"on_each_pair's_order": {"agree": 1, "disagree": 0}, "mean_difference": 0.165, "mean_absolute_difference_as_percent_of_the_mean_size": 11.3}, "rev-vdW-DF2 against r²SCAN+rVV10": {"on_each_pair's_order": {"agree": 1, "disagree": 0}, "mean_difference": 0.03, "mean_absolute_difference_as_percent_of_the_mean_size": 2.7}, "CCSD(T) on a cluster against r²SCAN+rVV10": {"on_each_pair's_order": {"agree": 1, "disagree": 0}, "mean_difference": 0.255, "mean_absolute_difference_as_percent_of_the_mean_size": 17.5}, "RPBE against r²SCAN+rVV10": {"on_each_pair's_order": {"agree": 1, "disagree": 0}, "mean_difference": 0.475, "mean_absolute_difference_as_percent_of_the_mean_size": 32.5}, "ωB97M-V on a cluster against r²SCAN+rVV10": {"on_each_pair's_order": {"agree": 1, "disagree": 0}, "mean_difference": 0.12, "mean_absolute_difference_as_percent_of_the_mean_size": 8.2}}}, {"quantity": "the largest rise on the whole way from the reactants to the products, any desorption included, in eV", "methods_and_checks": ["Plane-wave PAW DFT on slabs in VASP 6.6.1, with no zero-point terms. A learned potential proposed the structures, r²SCAN+rVV10 converged them, and any other method is a single point on those. Where 17 saddles from the same search were set against experiments, mostly for small molecules on silicon and metals, r²SCAN+rVV10's energy from the gas was off by 0.38 eV on average (70% of their mean size), and too low in 16. Against seven measured activation energies of eliminations from silanes, halodisilanes and germanes in the gas, r²SCAN+rVV10 with zero-point terms was off by 0.18 eV on average (8%), and missed our mark on the changes between like reactions (0.28 eV off, or about 100% of their mean size). On those molecules ωB97M-V (7%) and CCSD(T) (5%) met our marks. The highest step of one atom's removal didn't predict the measured activation energies of eight whole etches of Si and SiO₂, and missed our mark. Three of those, all by halogens or their atoms, had a stage for which no path to a stable product was found, and the other five were off by 0.8 eV on average (about 80%). These checks, and any counts of repeated searches, are from calculations in our DFT code, another code. The quickest 26 of 28 steps that were searched afresh in both codes had the same sort of outcome, though in one a search found only a part of the path. Their r²SCAN+rVV10 barriers and other energies differed by a mean 0.018 eV (under 2%), and by at most 0.05 eV but for two reaction energies (0.13 and 0.28 eV), whose searches probably found different products. The other 2 weren't compared. RPBE has no dispersion term, so can put a state that dispersion binds, as it does a large adsorbed molecule, far too high. The methods' agreement is therefore also counted without it. A value “on a cluster” is a hybrid's on the slab, corrected to the named method on a cluster that is cut from it, and so isn't independent of that hybrid's."], "agreement": {"margin": 0.03, "all methods but CCSD(T) on a cluster and RPBE and ωB97M-V on a cluster": {"on_each_pair's_order": {"agree": 1, "disagree": 0}}, "all methods": {"on_each_pair's_order": {"agree": 1, "disagree": 0}}, "HSE06-D3(BJ) against r²SCAN+rVV10": {"on_each_pair's_order": {"agree": 1, "disagree": 0}, "mean_difference": 0.165, "mean_absolute_difference_as_percent_of_the_mean_size": 11.3}, "rev-vdW-DF2 against r²SCAN+rVV10": {"on_each_pair's_order": {"agree": 1, "disagree": 0}, "mean_difference": 0.03, "mean_absolute_difference_as_percent_of_the_mean_size": 2.7}, "CCSD(T) on a cluster against r²SCAN+rVV10": {"on_each_pair's_order": {"agree": 1, "disagree": 0}, "mean_difference": 0.255, "mean_absolute_difference_as_percent_of_the_mean_size": 17.5}, "RPBE against r²SCAN+rVV10": {"on_each_pair's_order": {"agree": 1, "disagree": 0}, "mean_difference": 0.475, "mean_absolute_difference_as_percent_of_the_mean_size": 32.5}, "ωB97M-V on a cluster against r²SCAN+rVV10": {"on_each_pair's_order": {"agree": 1, "disagree": 0}, "mean_difference": 0.12, "mean_absolute_difference_as_percent_of_the_mean_size": 8.2}}}, {"quantity": "the saddle's energy from the gas, in eV", "methods_and_checks": ["Plane-wave PAW DFT on slabs in VASP 6.6.1, with no zero-point terms. A learned potential proposed the structures, r²SCAN+rVV10 converged them, and any other method is a single point on those. Where 17 saddles from the same search were set against experiments, mostly for small molecules on silicon and metals, r²SCAN+rVV10's energy from the gas was off by 0.38 eV on average (70% of their mean size), and too low in 16. Against seven measured activation energies of eliminations from silanes, halodisilanes and germanes in the gas, r²SCAN+rVV10 with zero-point terms was off by 0.18 eV on average (8%), and missed our mark on the changes between like reactions (0.28 eV off, or about 100% of their mean size). On those molecules ωB97M-V (7%) and CCSD(T) (5%) met our marks. The highest step of one atom's removal didn't predict the measured activation energies of eight whole etches of Si and SiO₂, and missed our mark. Three of those, all by halogens or their atoms, had a stage for which no path to a stable product was found, and the other five were off by 0.8 eV on average (about 80%). These checks, and any counts of repeated searches, are from calculations in our DFT code, another code. The quickest 26 of 28 steps that were searched afresh in both codes had the same sort of outcome, though in one a search found only a part of the path. Their r²SCAN+rVV10 barriers and other energies differed by a mean 0.018 eV (under 2%), and by at most 0.05 eV but for two reaction energies (0.13 and 0.28 eV), whose searches probably found different products. The other 2 weren't compared. RPBE has no dispersion term, so can put a state that dispersion binds, as it does a large adsorbed molecule, far too high. The methods' agreement is therefore also counted without it. A value “on a cluster” is a hybrid's on the slab, corrected to the named method on a cluster that is cut from it, and so isn't independent of that hybrid's."], "agreement": {"margin": 0.03, "all methods but CCSD(T) on a cluster and RPBE and ωB97M-V on a cluster": {"on_each_pair's_order": {"agree": 1, "disagree": 0}}, "all methods": {"on_each_pair's_order": {"agree": 1, "disagree": 0}}, "HSE06-D3(BJ) against r²SCAN+rVV10": {"on_each_pair's_order": {"agree": 1, "disagree": 0}, "mean_difference": 0.24, "mean_absolute_difference_as_percent_of_the_mean_size": 33.8}, "rev-vdW-DF2 against r²SCAN+rVV10": {"on_each_pair's_order": {"agree": 1, "disagree": 0}, "mean_difference": 0.095, "mean_absolute_difference_as_percent_of_the_mean_size": 13.4}, "CCSD(T) on a cluster against r²SCAN+rVV10": {"on_each_pair's_order": {"agree": 1, "disagree": 0}, "mean_difference": 0.345, "mean_absolute_difference_as_percent_of_the_mean_size": 48.6}, "RPBE against r²SCAN+rVV10": {"on_each_pair's_order": {"agree": 1, "disagree": 0}, "mean_difference": 0.85, "mean_absolute_difference_as_percent_of_the_mean_size": 119.7}, "ωB97M-V on a cluster against r²SCAN+rVV10": {"on_each_pair's_order": {"agree": 1, "disagree": 0}, "mean_difference": 0.195, "mean_absolute_difference_as_percent_of_the_mean_size": 27.5}}}, {"quantity": "the adsorption energy, in eV", "methods_and_checks": ["Plane-wave PAW DFT on slabs in VASP 6.6.1, with no zero-point terms. A learned potential proposed the structures, r²SCAN+rVV10 converged them, and any other method is a single point on those. Where 17 saddles from the same search were set against experiments, mostly for small molecules on silicon and metals, r²SCAN+rVV10's energy from the gas was off by 0.38 eV on average (70% of their mean size), and too low in 16. Against seven measured activation energies of eliminations from silanes, halodisilanes and germanes in the gas, r²SCAN+rVV10 with zero-point terms was off by 0.18 eV on average (8%), and missed our mark on the changes between like reactions (0.28 eV off, or about 100% of their mean size). On those molecules ωB97M-V (7%) and CCSD(T) (5%) met our marks. The highest step of one atom's removal didn't predict the measured activation energies of eight whole etches of Si and SiO₂, and missed our mark. Three of those, all by halogens or their atoms, had a stage for which no path to a stable product was found, and the other five were off by 0.8 eV on average (about 80%). These checks, and any counts of repeated searches, are from calculations in our DFT code, another code. The quickest 26 of 28 steps that were searched afresh in both codes had the same sort of outcome, though in one a search found only a part of the path. Their r²SCAN+rVV10 barriers and other energies differed by a mean 0.018 eV (under 2%), and by at most 0.05 eV but for two reaction energies (0.13 and 0.28 eV), whose searches probably found different products. The other 2 weren't compared. RPBE has no dispersion term, so can put a state that dispersion binds, as it does a large adsorbed molecule, far too high. The methods' agreement is therefore also counted without it. A value “on a cluster” is a hybrid's on the slab, corrected to the named method on a cluster that is cut from it, and so isn't independent of that hybrid's."], "agreement": {"margin": 0.03, "all methods but CCSD(T) on a cluster and RPBE and ωB97M-V on a cluster": {"on_each_pair's_order": {"agree": 2, "disagree": 0, "too_close_to_tell": 1}}, "all methods": {"on_each_pair's_order": {"agree": 2, "disagree": 0, "too_close_to_tell": 1}}, "HSE06-D3(BJ) against r²SCAN+rVV10": {"on_each_pair's_order": {"agree": 2, "disagree": 0, "too_close_to_tell": 1}, "mean_difference": 0.08, "mean_absolute_difference_as_percent_of_the_mean_size": 11.1}, "rev-vdW-DF2 against r²SCAN+rVV10": {"on_each_pair's_order": {"agree": 2, "disagree": 0, "too_close_to_tell": 1}, "mean_difference": 0.0733, "mean_absolute_difference_as_percent_of_the_mean_size": 10.2}, "RPBE against r²SCAN+rVV10": {"on_each_pair's_order": {"agree": 2, "disagree": 0, "too_close_to_tell": 1}, "mean_difference": 0.417, "mean_absolute_difference_as_percent_of_the_mean_size": 57.9}, "ωB97M-V on a cluster against r²SCAN+rVV10": {"on_each_pair's_order": {"agree": 2, "disagree": 0, "too_close_to_tell": 1}, "mean_difference": 0.08, "mean_absolute_difference_as_percent_of_the_mean_size": 11.1}, "CCSD(T) on a cluster against r²SCAN+rVV10": {"on_each_pair's_order": {"agree": 0, "disagree": 0, "too_close_to_tell": 1}, "mean_difference": 0.09, "mean_absolute_difference_as_percent_of_the_mean_size": 12.0}}}, {"quantity": "the reaction energy, in eV"}]}